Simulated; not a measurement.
{"formula": "HfAu2", "space_group": "I4/mmm", "property": "relaxed structure and ground state", "method": {"name": "PBE", "program": "dft", "in_general": "The crystal is relaxed with density functional theory in a plane-wave PAW code, using PBE, a GGA functional, with spin. DFT starts from a learned potential's guess (PET-MAD or PET-OMat) where that lies near the starting structure, and from the starting structure too where the guess goes far. A few collinear magnetic orders are tried wherever a moment survives, and the relaxation keeps the starting symmetry unless such an order lowers it. All this is at 0 K, for perfectly ordered crystals, without zero-point energy, spin–orbit coupling, a Hubbard U or long-range dispersion forces."}, "values": {"volume_Å3_per_atom": 18.76, "density_g_per_cm3": 16.89, "formation_energy_eV_per_atom": -0.569, "band_gap_eV": 0.0, "magnetic_order": "none"}, "structure": {"cell": {"a": 3.579, "c": 8.787}, "sites": [["Hf", "2a", 0, 0, 0], ["Au", "4e", 0, 0, 0.3328]], "relaxed_in": "PBE", "starting_structure": "a calculated one from the Materials Project", "before_relaxation": {"space_group": "I4/mmm", "cell": {"a": 3.546, "c": 8.713}, "sites": [["Hf", "2a", 0, 0, 0], ["Au", "4e", 0, 0, 0.3326]]}}, "notes_on_the_results": {"notes": ["Relaxed HfAu₂: space group I4/mmm, 3 atoms in the primitive cell, 18.76 Å³ per atom, 16.89 g/cm³", "Neighbours: Hf has 10 Au (2 at 2.92 and 8 at 2.93 Å) and 4 Hf at 3.58 Å. Au has 5 Au (4 at 2.92 and 1 at 2.94 Å) and 5 Hf (1 at 2.92 and 4 at 2.93 Å).", "Formation energy: −0.569 eV per atom, from hcp Hf (space group P6_3/mmc) and fcc Au (space group Fm-3m).", "Magnetism: no moments. No lower state came from starting with parallel or opposed spins.", "Band gap (PBE): none, so it is a metal. The density of states at the Fermi level, averaged over about 0.1 eV, is 0.58 per eV per atom."]}, "run_times": {"this_calculation": ["PBE single point, 8 runs: from 3 s (3 atoms, 576 k-points, light settings) to 9 s (6 atoms, 288 k-points, spin-polarised, light settings) on 4 vCPUs (AMD EPYC), summing to 44 s.", "PBE relaxation, 2 runs (3 atoms): 6 s (864 k-points, 5 steps) and 13 s (4,000 k-points, 4 steps) on 4 vCPUs (AMD EPYC).", "PBE single point with band energies (3 atoms, 864 k-points, bands at 336 k-points): 8 s on 4 vCPUs (AMD EPYC).", "Together these used 4.7 vCPU-minutes."]}}